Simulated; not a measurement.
{"formula": "RbAgBeBr4", "space_group": "P2_1/m", "property": "refractive index and optical absorption", "method": {"name": "r²SCAN+rVV10 by independent particles, moved to HSE06's gap, without excitons, local fields, phonons or spin–orbit coupling", "program": "dft", "known_error": "In our tests on 54 crystals with direct gaps over 1.2 eV, it missed the refractive index measured below the gap by 3% on average, while Abbe numbers were about a quarter too high, and absorption near the edge was often only half the measured."}, "notes": ["The onsets rest on HSE06's gap, which is too narrow in such halides, and leave out excitons, which lower a real edge and so take back part of that error. In our tests on five, that gap lay from 1.5 eV under the measured edge of absorption to 0.3 above it.", "The remaining notes are on the crystal's structure and ground state.", "r²SCAN+rVV10 puts Cu's and Ag's filled d levels too high, so such a compound's gap is typically 1 to 2 eV too narrow, and can close."], "values": {"refractive_index_at_long_wavelengths": 1.84, "electronic_permittivity": 3.37, "refractive_index_at_589_nm": 1.87, "refractive_index_at_589_nm_by_polarisation": {"at 54° from a": 1.86, "along b": 1.86, "at 35° from c": 1.9}, "birefringence_at_long_wavelengths": 0.037, "birefringence_at_589_nm": 0.04, "abbe_number": 35, "onset_of_direct_absorption_at_1_per_μm_eV": 4.87, "onset_above_band_gap_eV": 0.51, "onset_of_direct_absorption_at_10_per_μm_eV": 5.53, "direct_absorption_at_589_nm_per_μm": 0, "efficiency_of_an_ideal_solar_cell_0.5_μm_thick_by_direct_absorption_percent": 0.0}, "structure": {"cell": {"a": 6.264, "b": 7.236, "c": 9.143, "beta": 109.01}, "sites": [["Rb", "2e", 0.2231, 0.25, 0.4186], ["Ag", "2e", 0.3117, 0.25, 0.9709], ["Be", "2e", 0.6828, 0.25, 0.8061], ["Br", "2e", 0.8356, 0.25, 0.624], ["Br", "2e", 0.9285, 0.25, 0.0365], ["Br", "4f", 0.4575, 0.0077, 0.7776]], "relaxed_in": "r²SCAN+rVV10", "starting_structure": "a calculated one from the Alexandria database"}, "ground_state": {"method": "r²SCAN+rVV10", "program": "dft", "energy_above_hull_meV_per_atom": 20, "magnetic_order": "none"}, "notes_on_the_results": {"notes": ["Every transition is moved up by 0.79 eV, which makes the least direct gap 4.41 eV, as in HSE06. The band gap in HSE06 is 4.36 eV, and without phonons nothing is absorbed between the two.", "The transition across r²SCAN+rVV10's least direct gap, at Γ, is forbidden or nearly so: its Kane energy 2|p|²/m is under 0.01 eV. The first transition at that point whose mean Kane energy is 1 eV or more lies 0.46 eV higher.", "Direct absorption that is under 1 per μm, but can still matter in a thick piece, begins at the least direct gap of 4.41 eV.", "Some polarisation reaches 1 per μm at 4.73 eV, and at 5.21 eV all of them do, a spread of 0.48 eV. The first polarisation lies along b and the last at 3° from c, 90° apart.", "Up to 11 eV, the mean ε₂, smoothed by 0.1 eV, has peaks of 1.4 at 5.9 eV and 5.8 at 8.6 eV."]}, "run_times": {"this_property": ["HSE06 single point with band energies (14 atoms, 18 k-points, bands at 7 k-points): 18 s on 16 vCPUs (Intel Xeon).", "r²SCAN+rVV10 single point with independent-particle optics (14 atoms, 54 k-points, 128 bands, k·p interpolation between the k-points): 2.2 min on 4 vCPUs (Intel Xeon).", "r²SCAN+rVV10 single point with independent-particle optics (14 atoms, 54 k-points, 1 k-point for the optics, 35 empty bands): 63 s on 4 vCPUs (Intel Xeon).", "Together these used 18 vCPU-minutes."]}}